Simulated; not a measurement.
{"formula": "CaO2", "space_group": "I4/mmm", "property": "dielectric response", "method": {"name": "r²SCAN perturbation theory, at 0 K", "program": "dft", "known_error": "In our tests against measurements, in r²SCAN, electronic permittivities of main-group and closed-shell compounds were typically 4% too high (65 crystals)."}, "notes": ["The indices and the reflectance, at normal incidence, hold well below the gap and above the vibrations, and the polarisability is by Clausius and Mossotti's relation. A single permittivity is a mean over directions, and the single index and the reflectance follow from the mean electronic permittivity. The principal indices are listed lowest first, and the birefringence is their spread.", "Tensors have x along a and y in the plane of a and b, and a Born tensor is that of the atom at its site's listed position, with a row for each direction of the field.", "The listed frequencies are harmonic, at Γ and transverse, with each degenerate set given once, and a negative one is imaginary. Stability away from Γ wasn't calculated.", "The remaining notes are on the crystal's structure and ground state.", "A real form can lie above another if it is made at high pressure or temperature. DFT can also misrank two forms, as r²SCAN puts rutile above anatase, and hcp Co above bcc.", "The gap in r²SCAN is typically 20 to 30% too narrow, by our tests."], "structure": {"cell": {"a": 3.268, "c": 6.734}, "sites": [["Ca", "2a", 0, 0, 0], ["O", "4e", 0, 0, 0.389]], "relaxed_in": "r²SCAN", "starting_structure": "a calculated one from the Materials Project"}, "values": {"static_permittivity": null, "electronic_permittivity": 3.2, "ionic_permittivity": null, "refractive_index": 1.79, "principal_refractive_indices": [1.77, 1.77, 1.824], "birefringence": 0.054, "reflectance_below_the_gap": 0.08, "electronic_polarisability_Å3_per_formula_unit": 3.63, "static_permittivity_tensor": null, "electronic_permittivity_tensor": [[3.13, 0, 0], [0, 3.13, 0], [0, 0, 3.33]], "born_charges_e": [{"site": "Ca", "mean": 2.54, "tensor": [[2.65, 0, 0], [0, 2.65, 0], [0, 0, 2.32]]}, {"site": "O", "mean": -1.27, "tensor": [[-1.33, 0, 0], [0, -1.33, 0], [0, 0, -1.16]]}], "infrared_active_frequencies_cm-1": [130, 262], "permittivity_that_each_adds": null, "other_optical_frequencies_cm-1": [-65, 922], "highest_polar_longitudinal_frequency_cm-1": 491}, "measured": ["Measured: refractive index 1.895 (tetragonal, at 589 nm)."], "ground_state": {"method": "r²SCAN", "program": "dft", "energy_above_hull_meV_per_atom": 80, "magnetic_order": "none"}, "notes_on_the_results": {"notes": ["The static permittivity is too unsure to count as a result. A vibration at Γ is imaginary, at 65i cm⁻¹, so in r²SCAN the crystal would distort, unless zero-point motion or heat holds it. The ions' response holds only at a minimum. Moving the atoms along the vibration at 65i cm⁻¹ would lower the space group to C2/m, or further, depending on how its components are combined. As calculated, the static permittivity would be 11.0 in the plane of a and b and 27.8 along c, with a mean of 16.6.", "The lowest optical vibration's kinetic energy is 100% O, and the highest one's 100% O.", "The structure's symmetry forbids piezoelectricity.", "The remaining notes are on the crystal's structure and ground state.", "The crystal lies 80 meV per atom above another structure of this formula, one from OQMD in space group C2/c."]}, "run_times": {"this_property": ["r²SCAN DFPT Γ-point phonons, permittivity and Born charges with their ground state (3 atoms, 245 k-points): 15 s on 4 vCPUs (AMD EPYC)."]}}